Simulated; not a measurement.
{"formula": "Ba2YInO5", "space_group": "Cmc2_1", "property": "Seebeck coefficient against doping and temperature", "of": {"carriers": "electrons"}, "method": {"name": "Boltzmann equation at a constant relaxation time, on r²SCAN's bands with spin–orbit coupling", "program": "The DFT code and BoltzTraP2 26.3.1", "known_error": "In our only tests with gaps over 1 eV in r²SCAN, on three oxides and TiCoSb, whose gaps reach 2.2 eV, it fell short of all 14 measured coefficients, typically by a third. Our checks add no k-points between the lines that a note describes, so a value can occasionally be off by several times what they show, above all where many bands cross near an edge, as in a supercell."}, "notes": ["Each mass is that of one parabolic band with as many electrons and the same conductivity or Seebeck coefficient.", "The values without an axis are for grains of all orientations side by side.", "While one sign of carrier conducts, the coefficient depends on how the relaxation time changes with energy, and not on its length. The second set of values has scattering in proportion to the density of states, which in doped crystals missed measurements by more, nearly always falling short, and sometimes had the wrong sign.", "The highest power factor is sought among the dopings of 10¹⁷ to 10²¹ per cm³ that give the coefficient the carriers' own sign, and leave the Fermi level within 0.5 eV of the gap.", "Doping only moves the Fermi level in the static crystal's bands, which is crude at 10²¹ per cm³. Phonon drag and polarons are left out, and whether the crystal can be so doped or so heated isn't calculated.", "The remaining notes are on the crystal's structure and ground state.", "The gap in r²SCAN is typically 20 to 30% too narrow, by our tests."], "caution": "Some of these results are doubtful; see the notes after them.", "structure": {"cell": {"a": 3.579, "b": 14.394, "c": 11.633}, "sites": [["Ba", "4a", 0, 0.1033, 0], ["Ba", "4a", 0, 0.1434, 0.3968], ["Y", "4a", 0, 0.2171, 0.6766], ["In", "4a", 0, 0.4766, 0.2319], ["O", "4a", 0, 0.055, 0.6467], ["O", "4a", 0, 0.2782, 0.0497], ["O", "4a", 0, 0.3186, 0.2963], ["O", "4a", 0, 0.3722, 0.6927], ["O", "4a", 0, 0.4912, 0.9044]], "relaxed_in": "r²SCAN", "starting_structure": "a calculated one from the Alexandria database"}, "values": {"net_doping_per_cm3": [1e+18, 1e+19, 1e+20, 1e+21], "seebeck_coefficient_microvolt_per_K": {"300 K": [-381, -193, -59, null], "600 K": [-473, -278, -111, null], "900 K": [-528, -331, -152, null]}, "seebeck_coefficient_with_scattering_by_density_of_states_microvolt_per_K": {"300 K": [-334, -151, -33, null], "600 K": [-421, -228, -69, null], "900 K": [-472, -276, -100, null]}, "seebeck_coefficient_by_axis_microvolt_per_K": {"a": {"300 K": [-382, -194, -61, null], "600 K": [-475, -280, -114, null], "900 K": [-532, -336, -158, null]}, "b": {"300 K": [-380, -192, -57, null], "600 K": [-470, -275, -106, null], "900 K": [-521, -324, -143, null]}, "c": {"300 K": [-382, -193, -60, null], "600 K": [-473, -279, -112, null], "900 K": [-529, -333, -154, null]}}, "conductivity_over_relaxation_time_1e18_per_ohm_m_s": {"300 K": [0.065, 0.65, 5.9, null], "600 K": [0.062, 0.61, 5.7, null], "900 K": [0.058, 0.58, 5.4, null]}, "conductivity_over_relaxation_time_by_axis_1e18_per_ohm_m_s": {"a": {"300 K": [0.066, 0.66, 6.1, null], "600 K": [0.064, 0.63, 6.0, null], "900 K": [0.061, 0.6, 5.8, null]}, "b": {"300 K": [0.07, 0.69, 6.1, null], "600 K": [0.065, 0.65, 5.8, null], "900 K": [0.06, 0.6, 5.5, null]}, "c": {"300 K": [0.06, 0.59, 5.4, null], "600 K": [0.057, 0.56, 5.2, null], "900 K": [0.054, 0.53, 5.0, null]}}, "fermi_level_above_the_conduction_band_bottom_eV": {"300 K": [-0.05, 0.02, 0.17, null], "600 K": [-0.15, -0.03, 0.16, null], "900 K": [-0.28, -0.1, 0.13, null]}, "conductivity_mass_in_electron_masses": {"300 K": [0.43, 0.44, 0.48, null], "600 K": [0.46, 0.46, 0.5, null], "900 K": [0.48, 0.49, 0.52, null]}, "seebeck_mass_in_electron_masses": {"300 K": [0.42, 0.42, 0.43, null], "600 K": [0.43, 0.43, 0.44, null], "900 K": [0.43, 0.44, 0.45, null]}, "highest_power_factor_over_relaxation_time_1e10_W_per_m_K2_s": {"300 K": 2.6, "600 K": 7.1, "900 K": 13}, "doping_at_that_power_factor_per_cm3": {"300 K": 2e+19, "600 K": 6e+19, "900 K": 1e+20}, "seebeck_coefficient_at_that_power_factor_microvolt_per_K": {"300 K": -136, "600 K": -139, "900 K": -142}, "gap_of_these_bands_eV": 3.08}, "ground_state": {"method": "r²SCAN", "program": "dft", "energy_above_hull_meV_per_atom": 41, "magnetic_order": "none"}, "notes_on_the_results": {"notes": ["The bands have a gap of 3.08 eV, against a gap of 3.08 eV without spin–orbit coupling.", "Within 0.3 eV of their bottom, the conduction bands have minima at Γ (one valley).", "The sums count the calculated bands' states within 1.2 eV of the band edges, with BoltzTraP2's limit on the Fermi function's argument (fd._FD_XMAX) set to 60. For the second set, our script finds the mean squared velocity at each energy in bins of 0.005 meV, on up to eight randomly shifted k-meshes.", "BoltzTraP2 interpolated the bands from 504 k-points that symmetry leaves distinct, and misses further points near the edges by about 1 meV. The crystal's lattice planes lie up to 11.6 Å apart, so each k-point near a band edge was put on a line of 16 across the zone, at right angles to those planes. As a check, the sums were repeated with lines of half as many, and with a Fourier series that is smoother from one line to the next, each time with other random shifts. That changes the given tables of Seebeck coefficients and conductivities by 1% or less, with a coefficient's size taken as at least 86 μV/K and at most 500.", "A null Seebeck coefficient at one doping is where the Fermi level would lie over 0.5 eV beyond the gap, which wasn't calculated."]}, "run_times": {"this_property": ["r²SCAN+SOC single point with band energies, 3 runs (18 atoms, 40 k-points): from 67 s (bands at 27 k-points) to 78 s (bands at 53 k-points) on 16 vCPUs (Intel Xeon), summing to 3.6 min.", "r²SCAN+SOC single point with band energies, 2 runs (18 atoms, 40 k-points, bands at 203 k-points): 11 to 16 min each on 16 vCPUs (Intel Xeon).", "BoltzTraP2, band interpolation and Boltzmann transport, 3 runs (18 atoms, 44 bands): from 96 s (272 irreducible k-points) to 1.9 min (504 irreducible k-points) on 4 vCPUs (AMD EPYC), summing to 5.4 min.", "BoltzTraP2, band interpolation and search for valleys (18 atoms, 44 bands, 104 irreducible k-points): 5 s on 4 vCPUs (AMD EPYC).", "Together these used 8.4 vCPU-hours."]}}